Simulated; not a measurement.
{"defect": "a vacancy of O", "passivant": "H", "place": "5.4 Å into the amorphous ZrO₂ from interface 1, amorphous ZrO₂ under amorphous Al₂O₃", "stack": "amorphous ZrO₂ on amorphous Al₂O₃", "series": ["the passivants of one O vacancy (at O56, a vacancy of O) in a stack of amorphous ZrO₂ on amorphous Al₂O₃, by the passivant", "H at the O vacancy of amorphous ZrO₂ in a stack of amorphous ZrO₂ on amorphous Al₂O₃, by its depth at interface 1, amorphous ZrO₂ under amorphous Al₂O₃"], "model": "The clean cell has 250 atoms and is 11.0 × 11.0 Å in the plane. It repeats 12 Å of amorphous ZrO₂ and 11 Å of amorphous Al₂O₃, with no vacuum. The periodic stack has 12 Å of amorphous ZrO₂ and 11 Å of amorphous Al₂O₃, with two abrupt interfaces and no hydrogen. Both glasses were melted and quenched together, with walls to keep their cations from mixing, on the learned potential NEP89, and then annealed on the learned potential PET-MAD, while a restraint kept the layers from polarising along the normal. This one was chosen from 8 that r²SCAN relaxed, by their energies, gaps, built-in fields and odd coordinations. It was made with Hf, of which Zr then replaced all. r²SCAN aged it by keeping whichever of 294 local disturbances lowered it, and relaxed its atoms and its period at a fixed area. The glass rearranged a little on that replacement, with atoms moving by up to 1.3 Å. It is one model of many possible local structures.", "method": "Plane-wave PAW DFT in our DFT code, with waves that fade out about a cutoff of 510 eV and end at 561, the one k-point (¼, ¼, ¼) and 0.01 eV of Gaussian smearing. The meta-GGA r²SCAN and the screened hybrid HSE06 each relaxed all the atoms, at a fixed lattice. The learned potential PET-MAD, which knows no charge, relaxed 34 starts of the bare defect and 42 with the passivant, and proposed their forms. Rough neutral single points, and then the relaxed states' orbitals, suggested which charges could be stable with the Fermi level between about -0.3 and 5.3 eV on HSE06's scale below. No charge past ±4 was tried, nor past ±2 in a cell that differs from the clean one only by an O atom or an added H. r²SCAN relaxed the likeliest forms, and any that were built by rule, with the charge +2, +1, 0, −1 or −2 when bare and +3, +2, +1, 0 or −1 with the passivant. In each charge that the bare defect or the passivated one held, it also relaxed any new form among the lowest two that another learned potential found from those forms and 32 or more distortions. For the bare and the passivated defect that search had two rounds, whose starts and forms are counted together, repeats included. The second had more and other distortions, and handed up to twice as many forms to r²SCAN. HSE06 relaxed the lowest of them, and further starts. Each charge's lowest state was then solved again with a free spin and a search for lower electronic states. A charge counts only if it stays at the defect, and its periodic images are removed by this study's own solution of Komsa and Pasquarello's model for layered dielectrics. The single points are only of the charges that HSE06 holds. So small a cell can't show a shallow level. A layer's band edges are calculated apart, in the same functional on a k-mesh, and lined up by the potential at its inner atoms. They are the bulk material's, and lack a thin layer's confinement, though a monolayer's are those of the lone sheet. A crystal's have r²SCAN's shift from spin–orbit coupling, which nothing else has, and a glass's lie in the tails of its bands. No energy has vibrations or temperature.", "known_errors": "Against 10 measured activation energies of H₂'s reaction with dangling bonds and of the H's loss, with zero-point terms, HSE06 was 0.35 eV off on average (16% of their size). That missed our marks, but beat predicting no change between like cases. The others' mean misses were: HISS 0.36 eV (17%), r²SCAN 0.39 eV (18%). At the Si and Ge of a channel, its barriers counted from H₂ in the gas were on average 0.33 eV too low (21%), and its energies to free an H atom 0.48 eV too high (18%). Some of the measured barriers count from H₂ dissolved in the oxide, which could move that first error by 0.1 eV (6%) either way. Those are all in Si, SiGe, SiC or SiO₂, and no other material's, passivant's or step's energy was checked. r²SCAN's anharmonic X–H stretches were on average 2.6% from 12 measured ones, some of them on free surfaces. That failed our check, as it did no better between like cases than predicting no change. Against 10 measured levels of dangling bonds at Si and SiC under SiO₂, HSE06 was 0.58 eV off on average (28% of the gap). That failed our check, as it did no better between like cases than predicting no change. On Si its +1/0 levels were on average 0.31 eV too low (28%), and its 0/−1 levels 0.13 eV too high (12%). On SiC those of a C adatom over a second-layer C, which may not be the measured centre, were 2.01 eV too high (62%). Against 46 measured levels of main-group defects in bulk crystals, placed in the middle of such stacks' channels, HSE06 gave a value for 43, and was 0.13 eV off on average (7% of the gap). That missed our marks, but beat predicting no change between like cases. Against 24 measured levels of transition metals placed likewise, HSE06 was 0.18 eV off on average (13% of the gap). That passed our check. Against 9 measured levels in insulators, which are less surely assigned, HSE06 gave a value for 7, and was 0.54 eV off on average (8% of the insulator's calculated gap), mostly too low. That missed our marks, but beat predicting no change between like cases. Against 36 measured valence offsets at insulators, HSE06 was 0.73 eV off on average (36% of their size), mostly too low. That missed our marks, but beat predicting no change between like cases. HSE06's isotropic hyperfine couplings were a median of 22% from 9 measured ones. That missed our marks, but beat predicting no change between like cases. A 4×4 k-mesh moved r²SCAN's formation energies of seven defects by up to 0.03 eV (about 1%) in a stack on Si that is 12 Å wide, and a Si vacancy's by 0.18 eV (about 5%) in one of 11 Å. The search for forms had one round unless the method says two, and it can miss a lower one, above all in a glass. After one round, a harder search put some charge over 0.1 eV lower in r²SCAN in 18 of 70 random defects, by 0.55 eV on average (19% of those formation energies) and up to 1.3. After two, a third round did so in 8 of 50 others, by 0.47 eV on average (23% of those formation energies) and up to 1.0. A state with fewer than two unpaired electrons had our DFT code's light search for lower electronic states, and its standard one lowered none of 180 such states. In 139 defects, VASP's r²SCAN levels on the same structures differed by 0.02 eV on average (0.8% of the first layer's HSE06 gap). In 73 cases drawn at random, a wider search from another seed found a passivated form over 0.1 eV lower in r²SCAN for 21, by up to 3.44 eV (74% of its binding energy). In 69 cases, VASP's r²SCAN binding energy on the same structures differed by 0.03 eV on average (0.5%).", "notes": ["In HSE06's charge +3 the passivant has left the vacancy's neighbours, and bonds only to O194. The vacancy has itself moved or spread, so that charge's energies and levels include a rearrangement, which the bare defect's may lack. ", "In HSE06's charge +2 the passivant has left the vacancy's neighbours, and bonds only to O90. That charge's energies and levels are those of the open vacancy with the passivant beside it.", "The lone interstitial: In HSE06's charge +1 it brings the new bonds Zr9–O237 and O90–H251. In HSE06's charge −1 it brings the new bonds Zr5–H251, Zr6–H251, Zr19–O234 and O109–Al170.", "Bare: In charge 0 the atoms ended in different forms in HSE06 and r²SCAN, so part of their difference is one of structure.", "Bare: No vacancy was annealed. An ionic glass can close up around an ionised one, so charge +2 may reach lower forms, which would raise its levels. In two bulk cells of amorphous IGZO, anneals gained 0.5 to 0.9 eV, though much of that may have been the glass's own ageing.", "Bare: A level within about 1 eV of an edge of amorphous ZrO₂ may be that of a carrier which the glass traps by itself, beside the defect.", "With the passivant: In HSE06 these atoms have left their sites in the clean stack, by up to 2.2 Å: in charge +3, O194; in charge 0 and −1, H251. The energies and levels of such a charge include that rearrangement.", "With the passivant: In charge +3 the atoms ended in different forms in HSE06 and r²SCAN, so part of their difference is one of structure.", "With the passivant: A level within about 1 eV of an edge of amorphous ZrO₂ may be that of a carrier which the glass traps by itself, beside the defect.", "With the passivant: In charge 0 it lies 5.6 Å into the amorphous ZrO₂ from interface 2, amorphous ZrO₂ over amorphous Al₂O₃.", "With the passivant: In charge −1 it lies 5.5 Å into the amorphous ZrO₂ from interface 2, amorphous ZrO₂ over amorphous Al₂O₃."], "conventions": "Edges, levels and orbitals count from each functional's own valence edge of amorphous ZrO₂, where that layer comes nearest to the bare defect, though a lone interstitial inside that layer counts from the edge at its own place. A built-in field makes that edge vary with depth, which moves any energy that changes the charge. A binding energy is what it takes to remove the passivant, and a reaction energy is negative where passivation gives energy off. An energy at an edge or at mid-gap has the Fermi level there in amorphous ZrO₂, and each defect in its lowest held charge. Atoms keep their numbers in the clean stack, added ones follow those, and z runs across the layers. Each near atom is at its periodic image nearest the defect, so a bond may cross the cell's edge. An IAO charge is an atom's charge in our DFT code's intrinsic atomic orbitals.", "band_edges_eV": {"HSE06": {"amorphous ZrO₂": {"valence": 0.0, "conduction": 5.06}, "amorphous Al₂O₃": {"valence": -0.02, "conduction": 5.41}}, "HISS": {"amorphous ZrO₂": {"valence": 0.0, "conduction": 5.85}, "amorphous Al₂O₃": {"valence": -0.1, "conduction": 6.41}}, "TASK": {"amorphous ZrO₂": {"valence": 0.0, "conduction": 4.67}, "amorphous Al₂O₃": {"valence": 0.04, "conduction": 6.16}}, "r²SCAN": {"amorphous ZrO₂": {"valence": 0.0, "conduction": 3.99}, "amorphous Al₂O₃": {"valence": 0.07, "conduction": 4.44}}}, "binding_energy_eV": {"against a free H atom": {"with both in charge +2": {"HSE06": 1.34, "HISS": 1.3, "r²SCAN": 1.44}, "with both in charge +1": {"HSE06": 3.35, "HISS": 3.43, "r²SCAN": 3.42}, "with both in charge 0": {"HSE06": 2.94, "HISS": 2.93, "r²SCAN": 3.13}, "at the valence edge": {"HSE06": 5.39, "HISS": 5.95, "r²SCAN": 4.65}, "at mid-gap": {"HSE06": 2.85, "HISS": 3.03, "r²SCAN": 2.65}, "at the conduction edge": {"HSE06": 3.73, "HISS": 3.85, "r²SCAN": 3.63}}, "against interstitial H, as found at one place 5.8 Å into the amorphous ZrO₂": {"at the valence edge, where HSE06 gives that the charge +1": {"HSE06": -0.52, "r²SCAN": -0.46}, "at mid-gap, where HSE06 gives that the charge +1": {"HSE06": -0.52, "r²SCAN": -0.46}, "at the conduction edge, where HSE06 gives that the charge −1": {"HSE06": 0.77, "r²SCAN": 0.82}}}, "reaction_energy_at_mid-gap_eV": {"exchanging atoms with H₂ molecules": {"HSE06": -0.59, "HISS": -0.76, "r²SCAN": -0.31}}, "effect on the gap of amorphous ZrO₂": {"bare, it has a deep level in the gap; with the passivant, it has a deep level in the gap, but in charge +3 the passivant has left the vacancy": ["HSE06", "HISS", "TASK", "r²SCAN"]}, "lowest_held_charges_as_the_Fermi_level_rises_through_that_gap": {"bare": {"HSE06": ["+2", "0"], "HISS": ["+2", "0"], "TASK": ["+2", "0"], "r²SCAN": ["+2", "0"]}, "passivated": {"HSE06": ["+3", "+1", "−1"], "HISS": ["+3", "+1", "−1"], "TASK": ["+3", "+1", "−1"], "r²SCAN": ["+3", "+1", "−1"]}}, "charge_transition_levels_eV": {"bare": {"+2/+1, which are never the lowest together in HSE06": {"HSE06": 4.22, "HISS": 4.86, "TASK": 3.69, "r²SCAN": 3.33}, "+2/0": {"HSE06": 4.11, "HISS": 4.72, "TASK": 3.68, "r²SCAN": 3.33}, "+1/0, which are never the lowest together in HSE06": {"HSE06": 4.01, "HISS": 4.59, "TASK": 3.67, "r²SCAN": 3.33}}, "passivated": {"+3/+2, which are never the lowest together in HSE06": {"HSE06": 4.05, "HISS": 4.65, "TASK": 3.65, "r²SCAN": 3.2}, "+3/+1": {"HSE06": 3.13, "HISS": 3.69, "TASK": 2.41, "r²SCAN": 2.28}, "+2/+1, which are never the lowest together in HSE06": {"HSE06": 2.21, "HISS": 2.72, "TASK": 1.18, "r²SCAN": 1.36}, "+1/0, which are never the lowest together in HSE06": {"HSE06": 4.42, "HISS": 5.09, "TASK": 4.09, "r²SCAN": 3.62}, "+1/−1": {"HSE06": 4.34, "HISS": 5.01, "TASK": 3.96, "r²SCAN": 3.56}, "0/−1, which are never the lowest together in HSE06": {"HSE06": 4.27, "HISS": 4.94, "TASK": 3.83, "r²SCAN": 3.5}}}, "agreement_of_the_functionals": {"spread_of_the_binding_energy_at_mid-gap": "0.38 eV, or 13% of HSE06's binding energy", "all_give_the_reaction_with_the_elements_one_sign": true}, "bare_at_mid-gap_in_HSE06": [{"charge": "+2", "net_spin_moment_mu_B": 0, "atoms": [{"atom": "Zr5", "bonds_angstrom": {"O194": 2.009, "O52": 2.055, "O92": 2.083, "O249": 2.129, "O75": 2.143, "O207": 2.145}, "iao_charge": 1.55, "iao_charge_in_the_clean_stack": 1.55}, {"atom": "Zr9", "bonds_angstrom": {"O52": 1.988, "O106": 2.049, "O54": 2.106, "O72": 2.129, "O237": 2.188, "O250": 2.192}, "iao_charge": 1.6, "iao_charge_in_the_clean_stack": 1.58}, {"atom": "Zr26", "bonds_angstrom": {"O246": 1.955, "O111": 1.968, "O249": 2.073, "O104": 2.149, "O54": 2.154}, "iao_charge": 1.6, "iao_charge_in_the_clean_stack": 1.6}, {"atom": "Zr7", "bonds_angstrom": {"O84": 2.013, "O102": 2.043, "O207": 2.143, "O193": 2.192, "O249": 2.242, "O109": 2.245, "O114": 2.552}, "iao_charge": 1.6, "iao_charge_in_the_clean_stack": 1.57}, {"atom": "O52", "bonds_angstrom": {"Zr9": 1.988, "Zr5": 2.055, "Zr16": 2.456}, "bond_angles_degrees": [102.5, 124.5, 133.0], "iao_charge": -0.81, "iao_charge_in_the_clean_stack": -0.8}, {"atom": "Zr20", "bonds_angstrom": {"O61": 1.989, "O43": 2.118, "O92": 2.133, "O229": 2.139, "O199": 2.151, "O75": 2.197}, "iao_charge": 1.6, "iao_charge_in_the_clean_stack": 1.6}, {"atom": "O194", "bonds_angstrom": {"Zr5": 2.009, "Zr6": 2.131, "Zr14": 2.204}, "bond_angles_degrees": [90.6, 133.4, 134.5], "iao_charge": -0.8, "iao_charge_in_the_clean_stack": -0.8}, {"atom": "Zr36", "bonds_angstrom": {"O47": 2.032, "O51": 2.037, "O89": 2.059, "O184": 2.102, "O175": 2.111, "O75": 2.355}, "iao_charge": 1.61, "iao_charge_in_the_clean_stack": 1.62}], "distances_across_the_defect_angstrom": {"Zr5–Zr9": 3.58, "Zr5–Zr26": 3.69, "Zr9–Zr26": 3.84}, "new_bonds_angstrom": {"Zr9–O237": 2.19}, "broken_bonds_angstrom": {"Zr7–O52": 3.16, "Zr20–O194": 3.31, "Zr36–O237": 3.38, "Zr38–O46": 2.97, "O86–Al161": 2.78}, "largest_move_of_a_host_atom_angstrom": {"within 5 Å": 0.87, "beyond": 0.47}, "included_correction_for_periodic_images_eV": 0.09}], "passivated_in_HSE06": [{"charge": "+3", "net_spin_moment_mu_B": 0, "atoms": [{"atom": "H251", "bonds_angstrom": {"O194": 0.966}, "iao_charge": 0.38}, {"atom": "Zr1", "bonds_angstrom": {"O97": 2.013, "O57": 2.024, "O105": 2.044, "O114": 2.19, "O42": 2.196, "O102": 2.21}, "iao_charge": 1.6, "iao_charge_in_the_clean_stack": 1.59}, {"atom": "O43", "bonds_angstrom": {"Zr21": 2.109, "Zr20": 2.119, "Zr6": 2.26}, "bond_angles_degrees": [103.2, 124.5, 132.3], "iao_charge": -0.85, "iao_charge_in_the_clean_stack": -0.81}, {"atom": "Zr2", "bonds_angstrom": {"O226": 1.996, "O48": 2.0, "O247": 2.042, "O210": 2.079, "O221": 2.108}, "iao_charge": 1.64, "iao_charge_in_the_clean_stack": 1.62}, {"atom": "O50", "bonds_angstrom": {"Zr15": 2.044, "Zr40": 2.15, "Zr17": 2.467}, "bond_angles_degrees": [98.4, 117.7, 143.5], "iao_charge": -0.83, "iao_charge_in_the_clean_stack": -0.82}, {"atom": "Zr6", "bonds_angstrom": {"O57": 1.99, "O90": 1.997, "O77": 2.116, "O213": 2.119, "O43": 2.26, "O194": 2.383}, "iao_charge": 1.62, "iao_charge_in_the_clean_stack": 1.59}, {"atom": "O234", "bonds_angstrom": {"Zr21": 2.023, "Zr14": 2.066, "Zr19": 2.252}, "bond_angles_degrees": [101.3, 104.9, 120.7], "iao_charge": -0.78, "iao_charge_in_the_clean_stack": -0.82}, {"atom": "Zr7", "bonds_angstrom": {"O102": 2.005, "O84": 2.037, "O109": 2.111, "O249": 2.151, "O207": 2.207, "O193": 2.214, "O114": 2.829}, "iao_charge": 1.58, "iao_charge_in_the_clean_stack": 1.57}], "new_bonds_angstrom": {"Zr19–O234": 2.25, "Zr26–O194": 2.44, "Zr31–O99": 2.61, "Zr36–O52": 2.34, "Zr37–O219": 2.69, "O115–Al126": 2.28, "O194–H251": 0.97}, "broken_bonds_angstrom": {"Zr1–O43": 3.24, "Zr2–O50": 2.96, "Zr6–O234": 3.45, "Zr7–O52": 4.03, "Zr14–O194": 4.0, "Zr16–O52": 3.44, "Zr20–O194": 4.33, "Zr36–O184": 3.13, "Zr40–O226": 2.98}, "largest_move_of_a_host_atom_angstrom": {"within 5 Å": 2.21, "beyond": 0.5}, "included_correction_for_periodic_images_eV": 0.33, "near_atoms_angstrom": {"O194": [0.21, -0.17, 0.47], "H251": [0.48, -0.28, 1.39], "Zr5": [1.72, 0.46, -0.98], "Zr26": [-1.07, 1.91, 0.49], "O249": [0.63, 2.19, -0.89], "O92": [0.97, -1.02, -2.11], "Zr6": [-0.22, -2.51, 0.37], "O111": [-2.33, 1.04, -0.65], "O90": [-1.96, -1.66, 0.85], "O52": [2.72, 0.88, 0.73], "O79": [-1.79, -1.34, -2.21], "O213": [0.84, -2.16, 2.17], "O104": [-1.98, 1.18, 2.25], "O54": [0.22, 2.52, 2.15], "O43": [1.65, -3.16, -0.73], "Zr37": [-2.74, 0.43, -2.55], "Zr9": [2.24, 2.19, 2.16], "O57": [-1.29, -3.52, -0.97], "Zr40": [-3.24, -0.52, 2.11], "O207": [2.82, 1.47, -2.42], "Zr20": [2.73, -2.29, -2.33], "Zr7": [1.76, 3.4, -2.26], "Zr14": [2.87, -2.54, 2.31], "O193": [0.67, 2.26, -3.81], "O77": [-0.69, -4.18, 1.58], "O226": [-1.28, -1.55, 4.1], "O48": [0.22, 0.92, 4.59], "O84": [3.2, 4.06, -0.98], "O234": [2.37, -4.41, 1.61], "O105": [-0.67, -3.85, -3.54], "O114": [0.75, 5.23, -0.35], "O50": [-3.49, -0.27, 4.23], "Zr1": [-0.6, -5.14, -1.96], "Zr21": [2.72, -4.92, -0.32], "Zr2": [-0.9, -0.35, 5.65], "O97": [-2.37, 5.05, -1.44], "O42": [-1.37, 4.6, -3.59], "O109": [2.91, 3.51, -4.03], "O102": [1.27, 5.22, -2.96], "O210": [-2.01, 1.41, 5.71], "Zr15": [-3.3, -2.23, 4.79], "O247": [0.69, -1.08, 6.7], "Zr19": [3.76, 5.18, 2.69], "O221": [-2.42, -1.49, 6.55], "Zr17": [-4.09, 1.36, 5.98]}}, {"charge": "+2", "net_spin_moment_mu_B": 1, "atoms": [{"atom": "H251", "bonds_angstrom": {"O90": 0.985}, "iao_charge": 0.35}, {"atom": "Zr26", "bonds_angstrom": {"O111": 1.958, "O246": 2.027, "O249": 2.14, "O104": 2.165, "O54": 2.179}, "iao_charge": 1.43, "iao_charge_in_the_clean_stack": 1.6}, {"atom": "Zr7", "bonds_angstrom": {"O102": 2.033, "O84": 2.052, "O249": 2.106, "O207": 2.132, "O193": 2.162, "O109": 2.174}, "iao_charge": 1.57, "iao_charge_in_the_clean_stack": 1.57}, {"atom": "O52", "bonds_angstrom": {"Zr9": 2.006, "Zr5": 2.037, "Zr36": 2.382}, "bond_angles_degrees": [102.2, 119.2, 128.7], "iao_charge": -0.79, "iao_charge_in_the_clean_stack": -0.8}, {"atom": "O114", "bonds_angstrom": {"Zr1": 2.157, "Zr21": 2.175, "Zr4": 2.263}, "bond_angles_degrees": [107.9, 113.5, 127.7], "iao_charge": -0.86, "iao_charge_in_the_clean_stack": -0.87}, {"atom": "Zr16", "bonds_angstrom": {"O175": 1.997, "O70": 2.002, "O84": 2.068, "O72": 2.135, "O59": 2.152, "O99": 2.478}, "iao_charge": 1.63, "iao_charge_in_the_clean_stack": 1.61}, {"atom": "Zr20", "bonds_angstrom": {"O61": 1.98, "O43": 2.1, "O92": 2.123, "O229": 2.134, "O75": 2.181, "O199": 2.249}, "iao_charge": 1.61, "iao_charge_in_the_clean_stack": 1.6}, {"atom": "O194", "bonds_angstrom": {"Zr5": 2.054, "Zr6": 2.083, "Zr14": 2.265}, "bond_angles_degrees": [90.1, 130.6, 139.4], "iao_charge": -0.8, "iao_charge_in_the_clean_stack": -0.8}], "new_bonds_angstrom": {"Zr36–O52": 2.38, "O90–H251": 0.99}, "broken_bonds_angstrom": {"Zr7–O52": 3.7, "Zr7–O114": 2.95, "Zr16–O52": 2.91, "Zr20–O194": 3.14, "Zr36–O184": 3.08}, "largest_move_of_a_host_atom_angstrom": {"within 5 Å": 0.95, "beyond": 0.44}, "hirshfeld_spins": {"Zr26": 0.32, "Zr5": 0.23, "Zr9": 0.15}, "hyperfine_couplings_MHz": [{"atom": "Zr26", "isotope": "Zr-91", "isotropic": -87.2, "principal_values": [-111.2, -75.3, -75.0]}, {"atom": "Zr5", "isotope": "Zr-91", "isotropic": -25.9, "principal_values": [-43.3, -19.3, -15.2]}, {"atom": "O249", "isotope": "O-17", "isotropic": -14.6, "principal_values": [-25.9, -9.1, -8.8]}, {"atom": "Zr9", "isotope": "Zr-91", "isotropic": -14.2, "principal_values": [-23.7, -12.8, -6.1]}], "localised_orbitals": [{"eV": 2.95, "spin": "up", "filling": 1.0, "share_on_the_near_atoms": 0.56, "largest_shares": {"Zr26": 0.25, "Zr5": 0.16, "Zr9": 0.11, "O249": 0.09}}], "included_correction_for_periodic_images_eV": 0.12}, {"charge": "+1", "net_spin_moment_mu_B": 0, "atoms": [{"atom": "H251", "bonds_angstrom": {"Zr26": 2.087, "Zr5": 2.136, "Zr9": 2.378}, "bond_angles_degrees": [98.3, 104.1, 109.8], "iao_charge": -0.31}, {"atom": "Zr7", "bonds_angstrom": {"O102": 2.038, "O84": 2.039, "O249": 2.094, "O207": 2.143, "O193": 2.171, "O109": 2.195, "O114": 2.828}, "iao_charge": 1.57, "iao_charge_in_the_clean_stack": 1.57}, {"atom": "O52", "bonds_angstrom": {"Zr9": 2.0, "Zr5": 2.023, "Zr36": 2.457, "Zr16": 2.815}, "bond_angles_degrees": [88.1, 95.1, 102.2, 116.4, 126.2, 128.3], "iao_charge": -0.78, "iao_charge_in_the_clean_stack": -0.8}, {"atom": "Zr20", "bonds_angstrom": {"O61": 1.987, "O43": 2.098, "O92": 2.12, "O229": 2.128, "O75": 2.181, "O199": 2.298}, "iao_charge": 1.61, "iao_charge_in_the_clean_stack": 1.6}, {"atom": "O194", "bonds_angstrom": {"Zr5": 2.057, "Zr6": 2.095, "Zr14": 2.223}, "bond_angles_degrees": [92.6, 126.7, 139.0], "iao_charge": -0.8, "iao_charge_in_the_clean_stack": -0.8}, {"atom": "Zr36", "bonds_angstrom": {"O237": 2.055, "O47": 2.083, "O51": 2.09, "O175": 2.196, "O89": 2.217, "O75": 2.282, "O52": 2.457}, "iao_charge": 1.64, "iao_charge_in_the_clean_stack": 1.62}, {"atom": "O184", "bonds_angstrom": {"Zr37": 1.998, "Zr3": 2.019, "Zr28": 2.444}, "bond_angles_degrees": [92.2, 110.6, 155.6], "iao_charge": -0.75, "iao_charge_in_the_clean_stack": -0.79}], "new_bonds_angstrom": {"Zr5–H251": 2.14, "Zr9–H251": 2.38, "Zr26–H251": 2.09, "Zr36–O52": 2.46}, "broken_bonds_angstrom": {"Zr7–O52": 3.64, "Zr20–O194": 2.98, "Zr36–O184": 3.04}, "largest_move_of_a_host_atom_angstrom": {"within 5 Å": 0.88, "beyond": 0.21}, "included_correction_for_periodic_images_eV": 0.03}, {"charge": "0", "net_spin_moment_mu_B": 1, "atoms": [{"atom": "H251", "bonds_angstrom": {"Zr5": 2.014, "Zr6": 2.021, "Zr26": 2.108}, "bond_angles_degrees": [101.8, 108.5, 148.7], "iao_charge": -0.28}, {"atom": "Zr9", "bonds_angstrom": {"O106": 1.972, "O52": 2.001, "O250": 2.018, "O54": 2.113, "O72": 2.22}, "iao_charge": 1.44, "iao_charge_in_the_clean_stack": 1.58}, {"atom": "Zr6", "bonds_angstrom": {"H251": 2.021, "O57": 2.042, "O213": 2.054, "O90": 2.07, "O194": 2.087, "O43": 2.393, "O92": 2.466}, "iao_charge": 1.53, "iao_charge_in_the_clean_stack": 1.59}, {"atom": "O77", "bonds_angstrom": {"Zr4": 2.054, "Zr8": 2.106, "Zr33": 2.296}, "bond_angles_degrees": [98.1, 101.2, 143.9], "iao_charge": -0.8, "iao_charge_in_the_clean_stack": -0.77}, {"atom": "O234", "bonds_angstrom": {"Zr21": 2.001, "Zr14": 2.071, "Zr19": 2.262}, "bond_angles_degrees": [100.3, 110.8, 123.6], "iao_charge": -0.77, "iao_charge_in_the_clean_stack": -0.82}, {"atom": "Zr7", "bonds_angstrom": {"O84": 2.038, "O102": 2.043, "O249": 2.081, "O207": 2.171, "O193": 2.207, "O109": 2.235, "O114": 2.691}, "iao_charge": 1.57, "iao_charge_in_the_clean_stack": 1.57}, {"atom": "O52", "bonds_angstrom": {"Zr9": 2.001, "Zr5": 2.017, "Zr36": 2.242}, "bond_angles_degrees": [103.9, 111.9, 131.9], "iao_charge": -0.75, "iao_charge_in_the_clean_stack": -0.8}, {"atom": "Zr16", "bonds_angstrom": {"O70": 1.977, "O175": 2.036, "O84": 2.118, "O59": 2.145, "O72": 2.172, "O99": 2.256}, "iao_charge": 1.63, "iao_charge_in_the_clean_stack": 1.61}], "new_bonds_angstrom": {"Zr5–H251": 2.01, "Zr6–O92": 2.47, "Zr6–H251": 2.02, "Zr19–O234": 2.26, "Zr26–H251": 2.11, "Zr31–O99": 2.6, "Zr33–O77": 2.3, "Zr36–O52": 2.24, "Zr37–O219": 2.72}, "broken_bonds_angstrom": {"Zr6–O77": 3.38, "Zr6–O234": 3.62, "Zr7–O52": 3.78, "Zr16–O52": 3.06, "Zr20–O194": 3.05, "Zr36–O184": 3.13}, "largest_move_of_a_host_atom_angstrom": {"within 5 Å": 1.02, "beyond": 0.75}, "hirshfeld_spins": {"Zr9": 0.25, "Zr5": 0.23, "Zr26": 0.17, "O52": 0.04}, "hyperfine_couplings_MHz": [{"atom": "Zr9", "isotope": "Zr-91", "isotropic": -29.7, "principal_values": [-48.8, -26.6, -13.6]}, {"atom": "Zr5", "isotope": "Zr-91", "isotropic": 22.1, "principal_values": [10.1, 23.0, 33.1]}, {"atom": "O249", "isotope": "O-17", "isotropic": -10.8, "principal_values": [-20.8, -5.9, -5.6]}, {"atom": "H251", "isotope": "H-1", "isotropic": -12.3, "principal_values": [-20.3, -14.5, -2.0]}], "localised_orbitals": [{"eV": 3.34, "spin": "up", "filling": 1.0, "share_on_the_near_atoms": 0.87, "largest_shares": {"Zr9": 0.2, "Zr5": 0.16, "H251": 0.12, "Zr26": 0.1}}, {"eV": 4.79, "spin": "down", "filling": 0.0, "share_on_the_near_atoms": 0.71, "largest_shares": {"Zr9": 0.14, "Zr5": 0.13, "Zr26": 0.1, "H251": 0.09}}], "included_correction_for_periodic_images_eV": 0.0}, {"charge": "−1", "net_spin_moment_mu_B": 0, "atoms": [{"atom": "H251", "bonds_angstrom": {"Zr5": 1.984, "Zr6": 1.993, "Zr26": 2.09}, "bond_angles_degrees": [103.4, 103.7, 149.8], "iao_charge": -0.26}, {"atom": "Zr6", "bonds_angstrom": {"H251": 1.993, "O57": 2.048, "O213": 2.072, "O90": 2.081, "O194": 2.089, "O43": 2.378, "O92": 2.432}, "iao_charge": 1.52, "iao_charge_in_the_clean_stack": 1.59}, {"atom": "O77", "bonds_angstrom": {"Zr4": 2.059, "Zr8": 2.085, "Zr33": 2.31}, "bond_angles_degrees": [97.2, 101.6, 144.8], "iao_charge": -0.79, "iao_charge_in_the_clean_stack": -0.77}, {"atom": "O234", "bonds_angstrom": {"Zr21": 2.003, "Zr14": 2.072, "Zr19": 2.262}, "bond_angles_degrees": [99.7, 111.3, 123.3], "iao_charge": -0.77, "iao_charge_in_the_clean_stack": -0.82}, {"atom": "Zr7", "bonds_angstrom": {"O249": 2.033, "O84": 2.048, "O102": 2.054, "O207": 2.148, "O193": 2.211, "O109": 2.254, "O114": 2.73}, "iao_charge": 1.55, "iao_charge_in_the_clean_stack": 1.57}, {"atom": "O52", "bonds_angstrom": {"Zr9": 2.015, "Zr5": 2.022, "Zr36": 2.206}, "bond_angles_degrees": [104.8, 105.6, 132.8], "iao_charge": -0.74, "iao_charge_in_the_clean_stack": -0.8}, {"atom": "Zr16", "bonds_angstrom": {"O70": 1.985, "O175": 2.03, "O84": 2.115, "O59": 2.157, "O72": 2.161, "O99": 2.278}, "iao_charge": 1.63, "iao_charge_in_the_clean_stack": 1.61}, {"atom": "Zr20", "bonds_angstrom": {"O61": 2.012, "O43": 2.094, "O229": 2.117, "O92": 2.13, "O75": 2.132, "O199": 2.32}, "iao_charge": 1.6, "iao_charge_in_the_clean_stack": 1.6}], "new_bonds_angstrom": {"Zr5–H251": 1.98, "Zr6–O92": 2.43, "Zr6–H251": 1.99, "Zr19–O234": 2.26, "Zr26–H251": 2.09, "Zr31–O99": 2.6, "Zr33–O77": 2.31, "Zr36–O52": 2.21}, "broken_bonds_angstrom": {"Zr6–O77": 3.39, "Zr6–O234": 3.63, "Zr7–O52": 3.78, "Zr16–O52": 2.96, "Zr20–O194": 2.92, "Zr36–O184": 3.14}, "largest_move_of_a_host_atom_angstrom": {"within 5 Å": 1.02, "beyond": 0.74}, "localised_orbitals": [{"eV": 3.68, "spin": "both", "filling": 1.0, "share_on_the_near_atoms": 0.87, "largest_shares": {"Zr9": 0.22, "Zr5": 0.18, "Zr26": 0.14, "H251": 0.1}}], "included_correction_for_periodic_images_eV": 0.04}], "hydrogen's_vibrations_in_r²SCAN": {"charge": "+3", "stretches_with_only_that_bond's_atoms_moving_per_cm": [{"bond": "O194–H251", "length_angstrom": 0.97, "with_H": {"harmonic": 3652, "anharmonic_fundamental": 3463}, "with_D": {"harmonic": 2659, "anharmonic_fundamental": 2558}}], "harmonic_modes_of_its_H_with_all_other_atoms_held_per_cm": [675, 856, 3553], "their_zero_point_energy_eV": {"H": 0.315, "D": 0.223}}, "higher_forms_with_the_passivant": {"charge +3": {"HSE06": [{"eV_higher": 0.12, "net_spin_moment_mu_B": 0, "new_bonds_angstrom": {"Zr6–O79": 2.41, "Zr6–O92": 2.24, "Zr19–O234": 2.32, "Zr26–O194": 2.14, "Zr31–O99": 2.52, "Zr33–O77": 2.56, "Zr36–O52": 2.32, "O213–H251": 0.97}, "broken_bonds_angstrom": {"Zr1–O43": 3.13, "Zr6–O77": 3.43, "Zr6–O234": 3.94, "Zr7–O52": 4.01, "Zr14–O194": 4.15, "Zr16–O52": 3.42, "Zr20–O194": 4.34, "Zr36–O184": 3.13}}], "r²SCAN": [{"eV_higher": 0.04, "net_spin_moment_mu_B": 0, "new_bonds_angstrom": {"Zr19–O234": 2.27, "Zr26–O194": 2.43, "Zr31–O99": 2.57, "Zr36–O52": 2.35, "Zr37–O219": 2.68, "O115–Al126": 2.25, "O194–H251": 0.97}, "broken_bonds_angstrom": {"Zr1–O43": 3.2, "Zr2–O50": 2.92, "Zr6–O234": 3.45, "Zr7–O52": 4.0, "Zr14–O194": 4.0, "Zr16–O52": 3.39, "Zr20–O194": 4.36, "Zr36–O184": 3.14}}, {"eV_higher": 0.07, "net_spin_moment_mu_B": 0, "new_bonds_angstrom": {"Zr31–O99": 2.57, "Zr36–O52": 2.39, "O71–Al121": 2.2, "O90–H251": 0.99}, "broken_bonds_angstrom": {"Zr7–O52": 3.69, "Zr16–O52": 2.86, "Zr20–O194": 3.34, "Zr36–O184": 3.14}}, {"eV_higher": 0.13, "net_spin_moment_mu_B": 0, "new_bonds_angstrom": {"Zr6–O114": 2.26, "Zr19–O234": 2.27, "Zr26–O194": 2.06, "Zr31–O99": 2.55, "Zr36–O52": 2.34, "Zr37–O219": 2.67, "O90–H251": 1.0, "O115–Al126": 2.26}, "broken_bonds_angstrom": {"Zr1–O43": 3.49, "Zr2–O50": 3.0, "Zr6–O194": 3.34, "Zr6–O234": 2.84, "Zr7–O52": 3.89, "Zr7–O114": 3.4, "Zr14–O194": 4.23, "Zr16–O52": 3.23, "Zr20–O194": 4.51, "Zr36–O184": 3.12}}, {"eV_higher": 0.24, "net_spin_moment_mu_B": 0, "new_bonds_angstrom": {"Zr19–O234": 2.23, "Zr26–O194": 2.39, "Zr31–O99": 2.54, "Zr36–O52": 2.32, "Zr37–O219": 2.68, "O90–H251": 1.0, "O115–Al126": 2.28}, "broken_bonds_angstrom": {"Zr1–O43": 3.23, "Zr2–O50": 3.01, "Zr6–O234": 3.43, "Zr7–O52": 3.97, "Zr14–O194": 4.07, "Zr16–O52": 3.33, "Zr20–O194": 4.23, "Zr36–O184": 3.15, "Zr40–O226": 2.84}}, {"eV_higher": 0.34, "net_spin_moment_mu_B": 0, "new_bonds_angstrom": {"Zr9–O237": 2.19, "O111–H251": 0.97}, "broken_bonds_angstrom": {"Zr7–O52": 3.06, "Zr20–O194": 3.3, "Zr36–O237": 3.26, "O86–Al161": 2.62}}, {"eV_higher": 0.46, "net_spin_moment_mu_B": 0, "new_bonds_angstrom": {"Zr31–O99": 2.58, "Zr36–O52": 2.38, "O71–Al121": 2.25, "O194–H251": 0.97}, "broken_bonds_angstrom": {"Zr1–O43": 2.84, "Zr7–O52": 3.89, "Zr14–O194": 3.36, "Zr16–O52": 3.2, "Zr20–O194": 3.9, "Zr36–O184": 3.18}}, {"eV_higher": 0.52, "net_spin_moment_mu_B": 0, "new_bonds_angstrom": {"Zr9–O237": 2.18, "O71–Al121": 2.24, "O249–H251": 0.97}, "broken_bonds_angstrom": {"Zr20–O194": 3.36, "Zr36–O237": 3.28, "Zr38–O46": 2.91, "O86–Al161": 2.71}}, {"eV_higher": 0.58, "net_spin_moment_mu_B": 0, "new_bonds_angstrom": {"Zr9–O237": 2.2, "O52–H251": 1.0, "O71–Al121": 2.23}, "broken_bonds_angstrom": {"Zr3–O199": 2.9, "Zr7–O52": 3.14, "Zr16–O52": 2.98, "Zr20–O194": 3.42, "Zr28–O184": 2.93, "Zr36–O237": 3.31, "Zr38–O46": 2.94, "O86–Al161": 2.68}}]}, "charge +2": {"HSE06": [{"eV_higher": 0.07, "net_spin_moment_mu_B": 1, "new_bonds_angstrom": {"Zr6–O79": 2.5, "Zr6–O92": 2.24, "Zr19–O234": 2.36, "Zr26–O194": 2.09, "Zr31–O99": 2.55, "Zr33–O77": 2.48, "Zr36–O52": 2.31, "Zr37–O219": 2.75, "O213–H251": 0.97}, "broken_bonds_angstrom": {"Zr1–O43": 2.85, "Zr6–O77": 3.48, "Zr6–O234": 3.82, "Zr7–O52": 3.96, "Zr14–O194": 4.12, "Zr16–O52": 3.38, "Zr20–O194": 4.43, "Zr36–O184": 3.12}}], "r²SCAN": [{"eV_higher": 0.04, "net_spin_moment_mu_B": 1, "new_bonds_angstrom": {"Zr36–O52": 2.17, "O90–H251": 0.97}, "broken_bonds_angstrom": {"Zr7–O52": 3.55, "Zr7–O114": 2.89, "Zr16–O52": 2.86, "Zr20–O194": 3.13, "Zr28–O90": 3.34, "Zr36–O89": 3.21, "Zr36–O184": 3.28}}, {"eV_higher": 0.33, "net_spin_moment_mu_B": 1, "new_bonds_angstrom": {"Zr31–O99": 2.57, "Zr36–O52": 2.38, "O194–H251": 0.98}, "broken_bonds_angstrom": {"Zr7–O52": 3.73, "Zr7–O114": 2.88, "Zr16–O52": 2.91, "Zr20–O194": 3.4, "Zr36–O184": 3.18}}]}, "charge +1": {"HSE06": [{"eV_higher": 0.14, "net_spin_moment_mu_B": 0, "new_bonds_angstrom": {"Zr5–H251": 2.08, "Zr6–O92": 2.46, "Zr6–H251": 2.09, "Zr19–O234": 2.29, "Zr26–H251": 2.12, "Zr31–O99": 2.66, "Zr33–O77": 2.33, "Zr36–O52": 2.44, "Zr37–O219": 2.62}, "broken_bonds_angstrom": {"Zr6–O77": 3.32, "Zr6–O234": 3.58, "Zr7–O52": 3.79, "Zr16–O52": 3.31, "Zr20–O194": 2.96, "Zr36–O184": 3.06}}], "r²SCAN": [{"eV_higher": 0.19, "net_spin_moment_mu_B": 0, "new_bonds_angstrom": {"Zr5–H251": 2.09, "Zr6–O92": 2.48, "Zr6–H251": 2.07, "Zr19–O234": 2.31, "Zr26–H251": 2.12, "Zr33–O77": 2.32, "Zr36–O52": 2.42, "Zr37–O219": 2.61}, "broken_bonds_angstrom": {"Zr6–O77": 3.3, "Zr6–O234": 3.58, "Zr7–O52": 3.78, "Zr16–O52": 3.26, "Zr20–O194": 2.97, "Zr36–O184": 3.09}}, {"eV_higher": 0.66, "net_spin_moment_mu_B": 0, "new_bonds_angstrom": {"Zr5–O90": 2.22, "Zr5–H251": 2.15, "Zr9–H251": 1.99, "Zr19–O234": 2.46, "Zr26–O90": 2.53, "Zr26–H251": 2.24, "Zr36–O52": 2.13}, "broken_bonds_angstrom": {"Zr6–O234": 2.95, "Zr7–O52": 3.47, "Zr28–O90": 3.63, "Zr36–O89": 3.65, "Zr36–O184": 3.19, "Zr40–O90": 3.68, "O86–Al161": 2.5}}, {"eV_higher": 1.37, "net_spin_moment_mu_B": 0, "new_bonds_angstrom": {"Zr5–O79": 2.29, "Zr5–O90": 2.15, "Zr5–O111": 2.25, "Zr5–H251": 2.0, "Zr6–O114": 2.49, "Zr9–O237": 2.14, "Zr26–H251": 2.04, "Zr37–O219": 2.65, "O109–Al170": 2.09}, "broken_bonds_angstrom": {"Zr5–O52": 3.94, "Zr5–O75": 4.15, "Zr5–O207": 4.05, "Zr7–O109": 3.16, "Zr7–O114": 3.26, "Zr14–O216": 2.93, "Zr36–O237": 3.27}}, {"eV_higher": 1.82, "net_spin_moment_mu_B": 0, "new_bonds_angstrom": {"Zr31–O99": 2.52, "Zr36–O52": 2.39, "O90–H251": 1.0}, "broken_bonds_angstrom": {"Zr7–O52": 3.58, "Zr7–O114": 2.94, "Zr20–O194": 2.98, "Zr36–O184": 3.14}}, {"eV_higher": 1.99, "net_spin_moment_mu_B": 0, "new_bonds_angstrom": {"Zr31–O99": 2.46, "Zr36–O52": 2.35, "O194–H251": 1.01}, "broken_bonds_angstrom": {"Zr1–O43": 2.83, "Zr7–O52": 3.62, "Zr7–O114": 2.9, "Zr20–O194": 3.32, "Zr36–O184": 3.23}}, {"eV_higher": 2.1, "net_spin_moment_mu_B": 0, "new_bonds_angstrom": {"O249–H251": 0.97}, "broken_bonds_angstrom": {"Zr20–O194": 2.9}}, {"eV_higher": 2.62, "net_spin_moment_mu_B": 0, "new_bonds_angstrom": {"Zr31–O99": 2.39, "Zr36–O52": 2.34, "O104–H251": 0.98}, "broken_bonds_angstrom": {"Zr7–O52": 3.6, "Zr7–O114": 2.92, "Zr16–O99": 2.88, "Zr20–O194": 3.02, "Zr36–O184": 3.21}}]}, "charge 0": {"HSE06": [{"eV_higher": 0.17, "net_spin_moment_mu_B": 1, "new_bonds_angstrom": {"Zr5–H251": 2.08, "Zr9–H251": 2.21, "Zr26–H251": 2.1, "Zr36–O52": 2.35}, "broken_bonds_angstrom": {"Zr7–O52": 3.64, "Zr20–O194": 2.92, "Zr36–O184": 3.11}}], "r²SCAN": [{"eV_higher": 0.07, "net_spin_moment_mu_B": 1, "new_bonds_angstrom": {"Zr5–H251": 2.13, "Zr6–O92": 2.46, "Zr9–H251": 2.22, "Zr19–O234": 2.3, "Zr26–H251": 2.1, "Zr31–O99": 2.6, "Zr33–O77": 2.32, "Zr36–O52": 2.28}, "broken_bonds_angstrom": {"Zr6–O77": 3.37, "Zr6–O234": 3.61, "Zr7–O52": 3.73, "Zr16–O52": 2.94, "Zr20–O194": 2.95, "Zr36–O184": 3.15}}, {"eV_higher": 0.12, "net_spin_moment_mu_B": 1, "new_bonds_angstrom": {"Zr5–H251": 2.09, "Zr9–H251": 2.19, "Zr26–H251": 2.12, "Zr31–O99": 2.56, "Zr36–O52": 2.39}, "broken_bonds_angstrom": {"Zr7–O52": 3.57, "Zr20–O194": 2.92, "Zr36–O184": 3.15}}]}, "charge −1": {"r²SCAN": [{"eV_higher": 0.1, "net_spin_moment_mu_B": 0, "new_bonds_angstrom": {"Zr5–H251": 2.09, "Zr6–O79": 2.8, "Zr6–O92": 2.44, "Zr9–H251": 2.14, "Zr19–O234": 2.28, "Zr26–H251": 2.09, "Zr31–O99": 2.53, "Zr33–O77": 2.3, "Zr36–O52": 2.24}, "broken_bonds_angstrom": {"Zr6–O77": 3.48, "Zr6–O234": 3.69, "Zr7–O52": 3.72, "Zr16–O52": 2.87, "Zr20–O194": 2.94, "Zr36–O184": 3.18}}]}}, "run_times": ["r²SCAN relaxation in our DFT code, 45 runs (249 to 251 atoms): 46 to 2,140 s each on 16 vCPUs (AMD EPYC, AMD EPYC 9755, Intel Xeon, Intel Xeon 6975P-C).", "search of the defect's forms with the learned potential PET-MAD, 6 runs (249 to 251 atoms): 127 to 435 s each on 16 vCPUs (AMD EPYC, Intel Xeon).", "r²SCAN single point with a search for lower states in our DFT code, 7 runs (249 to 251 atoms): 138 to 630 s each on 16 vCPUs (AMD EPYC, Intel Xeon).", "r²SCAN rough single points on the proposed forms in our DFT code, 12 runs (249 to 251 atoms): 27 to 292 s each on 16 vCPUs (AMD EPYC, AMD EPYC 9755, Intel Xeon, Intel Xeon 6975P-C).", "relaxations with a learned potential, and not DFT, 23 runs (249 to 251 atoms): 6 to 19 s each on one shared H100.", "HSE06 relaxation in our DFT code, 4 runs (249 to 250 atoms): 323 to 1,200 s each on 16 vCPUs (AMD EPYC, Intel Xeon).", "HSE06 single point with a search for lower states in our DFT code (250 atoms): 613 s on 32 vCPUs (AMD EPYC).", "HSE06 relaxation in our DFT code, 16 runs (249 to 251 atoms): 17 to 41 s each on one H100.", "HSE06 single point with a search for lower states in our DFT code, 11 runs (249 to 251 atoms): 37 to 50 s each on one H100.", "HISS single point with a search for lower states in our DFT code, 8 runs (249 to 250 atoms): 50 to 97 s each on one H100.", "HISS single point with a search for lower states in our DFT code (250 atoms): 638 s on 32 vCPUs (AMD EPYC).", "TASK single point with a search for lower states in our DFT code, 8 runs (249 to 250 atoms): 14 to 27 s each on one H100.", "TASK single point with a search for lower states in our DFT code (250 atoms): 159 s on 16 vCPUs (AMD EPYC).", "r²SCAN relaxation in our DFT code, 42 runs (250 to 251 atoms): 12 to 30 s each on one H100.", "r²SCAN single point with a search for lower states in our DFT code, 6 runs (250 atoms): 14 to 20 s each on one H100.", "r²SCAN displacements of hydrogen in our DFT code (250 atoms): 630 s on 16 vCPUs (AMD EPYC 9755)."]}